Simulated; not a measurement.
{"formula": "TiAg4", "space_group": "I4/m", "property": "magnetic ordering temperature, exchange couplings and magnons", "method": {"name": "r²SCAN linear response, with a classical Monte Carlo", "program": "The DFT code and UppASD 6.0.2"}, "notes": ["The spins are turned slightly, with all the electrons free to relax, and the energy is mapped on E = −Σ J e·e over pairs of unit vectors, so a positive J favours parallel spins.", "The Curie–Weiss temperature is much rougher than an ordering temperature, and can have the wrong sign where couplings compete.", "A coupling's neighbours are the number of such pairs that an atom of its first site has, on average.", "The remaining notes are on the crystal's structure and ground state.", "r²SCAN can give a metal moments that are too large, or that the real one lacks, and can choose the wrong order."], "caution": "Some of these results are doubtful; see the notes after them.", "values": {"neel_temperature_K": 278, "mean_field_temperature_K": 338, "curie_weiss_temperature_K": -442, "model_keeps_the_order": true, "magnon_bandwidth_meV": 204, "fastest_magnon_speed_km_per_s": 100, "mean_spins_with_what_they_induce_μB": {"Ti": 1.04}, "chief_couplings": [{"pair": "Ti–Ti", "distance_Å": 4.03, "neighbours": 2, "spins": "parallel", "J_meV": -3.3}, {"pair": "Ti–Ti", "distance_Å": 5.02, "neighbours": 8, "spins": "opposed", "J_meV": -8.9}, {"pair": "Ti–Ti", "distance_Å": 6.49, "neighbours": 4, "spins": "parallel", "J_meV": 2.5}, {"pair": "Ti–Ti", "distance_Å": 7.59, "neighbours": 8, "spins": "opposed", "J_meV": -2.4}, {"pair": "Ti–Ti", "distance_Å": 7.64, "neighbours": 8, "spins": "parallel", "J_meV": -0.7}, {"pair": "Ti–Ti", "distance_Å": 10.47, "neighbours": 8, "spins": "opposed", "J_meV": -0.42}, {"pair": "Ti–Ti", "distance_Å": 10.47, "neighbours": 8, "spins": "opposed", "J_meV": -0.27}, {"pair": "Ti–Ti", "distance_Å": 16.12, "neighbours": 2, "spins": "parallel", "J_meV": 0.9}]}, "structure": {"cell": {"a": 6.495, "c": 4.03}, "sites": [["Ti", "2a", 0, 0, 0], ["Ag", "8h", 0.2021, 0.3973, 0]], "relaxed_in": "r²SCAN", "starting_structure": "a calculated one from the Open Quantum Materials Database"}, "ground_state": {"method": "r²SCAN", "program": "dft", "energy_above_hull_meV_per_atom": 72, "magnetic_order": "antiferromagnetic"}, "notes_on_the_results": {"notes": ["In this calculation it is a metal.", "All of one atom's couplings add up to: Ti +87.3 meV. In such a sum each counts as positive where it favours this order. The model fades them out between 12 and 24 Å, and each sum is of the faded ones, though the chief couplings are given whole. In the model, parallel spins lie 101 meV per spin above this order, with the structure held.", "In the model this order is stable against every small turn, so no spiral, canting or other order lies lower.", "Moments this small change their size as they turn, which the model leaves out, so the temperatures may be wrong by a factor of two or more.", "The magnons are from linear spin-wave theory without anisotropy. The long waves' speed in the slowest direction couldn't be settled. The higher magnons would be broadened by the electrons' spin flips. The model holds these small moments at a fixed size, so its magnons may be far off.", "The response is on a k-mesh of 512 points, with a smearing of 0.1 eV.", "A metal's distant couplings converge slowly. In our test on 142 metals of up to 16 atoms, by the force theorem, a k-mesh 1.5 times as fine, with the couplings faded out by 36 Å, changed the mean-field temperature by a median 1%. It changed those stiffnesses and magnon speeds that we would give as values by a median 3%, and one in ten by over 14%, and it reversed the order's stability against small turns in 9 of the metals.", "The remaining notes are on the crystal's structure and ground state.", "Learned potentials relaxed some other structures of this formula and put them higher, and DFT didn't calculate them, so one may still be lower."]}, "run_times": {"this_property": ["r²SCAN single point (10 atoms, 90 k-points, spin-polarised, light settings): 9 s on 4 vCPUs (AMD EPYC).", "r²SCAN single point with exchange couplings (10 atoms, 512 k-points, spin-polarised): 2.8 min on 16 vCPUs (Intel Xeon).", "UppASD, classical Heisenberg Monte Carlo temperature scan with the model's ground state and spin waves (2 spins and 694 couplings per cell, supercells of some thousands of spins): 5.3 min on 2 vCPUs (AMD EPYC).", "Together these used 55 vCPU-minutes."]}}